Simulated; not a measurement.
{"formula": "Ba2BiMnS5", "space_group": "Cmc2_1", "property": "relaxed structure and formation energy", "method": {"name": "r²SCAN+rVV10", "program": "dft", "known_error": "On compounds with a large volume per atom in our tests, it missed measured formation enthalpies by 0.06 eV per atom and volumes by 1.7% on average. Its competing phases and elements may have used one too. Put on one zero, their energies agreed within 0.13 meV per atom in nine of ten, but about one magnetic run in fifty ended in another state."}, "notes": ["A learned potential took the relaxation's first steps, and DFT finished it. No distortion of lower symmetry was looked for, except any that an order of spins or orbitals brings, so the crystal may be unstable against one.", "The values with spin–orbit coupling rest on a further run, with no atom moved and the spins started along c. All the others leave it out. In our tests on four compounds of Pb, formation energies lay 0.12 eV per atom below measured enthalpies on average without the coupling, and 0.03 below with it.", "The hull is built from a list of measured and predicted phases of these elements, in the same method. Most of those were relaxed by a learned potential and then loosely by DFT, which in a few left the potential's cell as it was.", "In our tests the cohesive energies of 22 transition metals missed by 0.4 eV per atom on average, and a compound carries its elements' errors in proportion.", "Without spin–orbit coupling, which lowers free atoms of Tl, Pb, Bi and Po, the cohesive energy is too high.", "A label such as Ba1 counts that element's sites, in the structure's order.", "Our list of phases has no other structure of this formula, so none was compared.", "Its gap is called direct or indirect in the zone of the magnetic cell, which is twice as large as the crystal's primitive cell and folds its bands.", "Without spin–orbit coupling, the gap in r²SCAN+rVV10 of a compound of Pb, Bi or Po can be far wider than the real one, as it is in PbTe and Bi₂Te₃.", "r²SCAN+rVV10 can choose the wrong magnetic order, or give one to a crystal that really has none."], "caution": "Some of these results are doubtful; see the notes after them.", "structure": {"cell": {"a": 4.206, "b": 17.775, "c": 12.738}, "sites": [["Ba", "4a", 0, 0.1173, 0], ["Ba", "4a", 0, 0.1327, 0.3562], ["Bi", "4a", 0, 0.1993, 0.6603], ["Mn", "4a", 0, 0.4523, 0.2642], ["S", "4a", 0, 0.0198, 0.6947], ["S", "4a", 0, 0.2971, 0.0168], ["S", "4a", 0, 0.3232, 0.3167], ["S", "4a", 0, 0.3437, 0.6764], ["S", "4a", 0, 0.4932, 0.9206]], "relaxed_in": "r²SCAN+rVV10", "before_relaxation": {"source": "a calculated one from the Alexandria database", "space_group": "Cmc2_1", "cell": {"a": 4.219, "b": 18.1, "c": 13.02}, "sites": [["Ba", "4a", 0, 0.1178, 0], ["Ba", "4a", 0, 0.1292, 0.3573], ["Bi", "4a", 0, 0.2022, 0.6586], ["Mn", "4a", 0, 0.4485, 0.273], ["S", "4a", 0, 0.0284, 0.706], ["S", "4a", 0, 0.2942, 0.0157], ["S", "4a", 0, 0.3217, 0.3126], ["S", "4a", 0, 0.3461, 0.677], ["S", "4a", 0, 0.4943, 0.9252]]}}, "values": {"formation_energy_eV_per_atom": -1.482, "energy_above_hull_meV_per_atom": 43, "cohesive_energy_eV_per_atom": 4.35, "band_gap_eV": 0.16, "gap_is_direct": false, "least_direct_gap_eV": 0.26, "density_g_per_cm3": 4.88, "volume_Å3_per_atom": 26.45, "magnetic_order": "antiferromagnetic", "kind_of_order_is_decided_in_this_method": true, "net_moment_μB_per_formula_unit": 0.0, "formation_energy_with_spin_orbit_eV_per_atom": -1.446, "band_gap_with_spin_orbit_eV": 0.15, "dimensions_of_bonding": 3, "is_polar": true, "nearest_neighbours_Å": {"Mn–S": 2.21, "Bi–S": 2.57, "Ba–S": 3.14}, "neighbours": {"Ba1": "8 S at 3.15 to 3.48 Å", "Ba2": "8 S at 3.14 to 3.42 Å", "Bi": "6 S at 2.57 to 3.22 Å", "Mn": "4 S (1 at 2.21, 2 at 2.33 and 1 at 2.39 Å) [MnS₄, with angles of 100, 104, 108 and 128°]", "S1": "2 Mn at 2.33 Å (128° apart), 1 Bi at 3.22 Å and 2 Ba at 3.40 and 3.48 Å", "S2": "2 Bi at 2.79 Å (98° apart) and 3 Ba (2 at 3.19 and 1 at 3.20 Å)", "S3": "1 Mn at 2.39 Å, 2 Bi at 2.92 Å and 3 Ba (2 at 3.32 and 1 at 3.42 Å)", "S4": "1 Bi at 2.57 Å and 4 Ba (2 at 3.14 and 2 at 3.15 Å)", "S5": "1 Mn at 2.21 Å and 4 Ba (2 at 3.18 and 2 at 3.21 Å)"}, "shortest_distances_of_other_pairs_Å": {"Bi–Mn": 3.67, "Ba–Mn": 3.87}, "lowest_mixture_of_other_formulas": [{"formula": "BaBi2S4", "space_group": "P-6", "share_of_atoms": 0.389, "formation_energy_eV_per_atom": -1.084, "structure_is_from": "the Materials Project"}, {"formula": "Ba2MnS3", "space_group": "Pnma", "share_of_atoms": 0.333, "formation_energy_eV_per_atom": -2.046, "structure_is_from": "the Materials Project"}, {"formula": "BaMnS3", "space_group": "Pnma", "share_of_atoms": 0.278, "formation_energy_eV_per_atom": -1.518, "structure_is_from": "OQMD"}], "energy_above_that_mixture_meV_per_atom": 43}, "notes_on_the_results": {"notes": ["Through its 8 S, Ba1 shares faces with 3 Ba, edges with 3 Ba, 3 Bi and 2 Mn, and corners with 4 Ba, 3 Bi and 2 Mn. Through its 8 S, Ba2 shares faces with 3 Ba, edges with 3 Ba, 3 Bi and 2 Mn, and corners with 4 Ba, 3 Bi and 1 Mn. Through its 6 S, Bi shares edges with 6 Ba, 2 Bi and 2 Mn, and corners with 6 Ba. Through its 4 S, Mn shares edges with 4 Ba and 2 Bi, and corners with 3 Ba and 2 Mn (Mn–S–Mn 128°).", "The formation energy is relative to bcc Ba, rhombohedral Bi, antiferromagnetic δ-Mn (lower in r²SCAN+rVV10 than its usual form) and orthorhombic S₈.", "Against the structure on which the magnetic orders were first compared, the lowest one's relaxation shifts atoms by up to 0.09 Å.", "Spin–orbit coupling changes the gap by at most a third, and on average narrows the direct gaps by under a third of the least one, so the bands are taken not to be inverted by it. Its band edges weren't searched for again with spin–orbit coupling, so its gap with that may be too wide."]}, "run_times": {"relaxation_and_ground_state": ["The learned potential PET-OMat, first guess at the structure, which DFT may not use (18 atoms): 10 s on 4 vCPUs (AMD EPYC).", "r²SCAN+rVV10 single point (18 atoms, 20 k-points, spin-polarised): 32 s on 4 vCPUs (AMD EPYC).", "r²SCAN+rVV10 single point, 18 runs (spin-polarised): from 21 s (18 atoms, 160 k-points, light settings) to 3.4 min (36 atoms, 96 k-points) on 16 vCPUs (AMD EPYC), summing to 18 min.", "r²SCAN+rVV10 relaxation, 3 runs (spin-polarised): from 70 s (18 atoms, 120 k-points, 8 steps) to 3.3 min (36 atoms, 48 k-points, 7 steps) on 16 vCPUs (AMD EPYC), summing to 6.3 min.", "r²SCAN+rVV10 single point with band energies, 4 runs (36 atoms, spin-polarised): from 38 s (12 k-points, bands at 13 k-points) to 4.7 min (96 k-points, bands at 78 k-points) on 16 vCPUs (AMD EPYC), summing to 9.2 min.", "r²SCAN+rVV10+SOC single point with band energies (36 atoms, 12 k-points, bands at 13 k-points): 8.8 min on 16 vCPUs (AMD EPYC).", "Together these used 11 vCPU-hours."]}}